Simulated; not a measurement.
{"formula": "BaSrGa2", "space_group": "Amm2", "property": "orbital make-up of the electronic states", "method": {"name": "r²SCAN, with Löwdin's projections of the states", "program": "our DFT code", "known_error": "In our tests on 61 crystals, our DFT code and VASP agreed within 0.05 eV on a centre and 1 point on a share nine times in ten, but another choice of orbitals often changes a share by 10 to 60% of itself, and typically moves a centre by 0.1 eV, or by 0.3 for an early metal's d and 0.7 for a metal's p."}, "notes": ["Our DFT code projects the states on free atoms' orbitals, made orthogonal by Löwdin's method, and our own script averages over energy, so counts and shares are approximate.", "A shell's centre is the mean energy of the middle 80% of its filled states, over all its element's atoms, and its marks are the means around their 10% and 90% points. Its count includes its share of the bonds, so a formally empty shell has one too.", "Energies are from the Fermi level, and states are counted down to −17 eV. A shell may have gaps between its marks, so its centre is a mean and needn't be a level. Weight in a distant band can pull a mark far out, and the centre too.", "Densities of states are of both spins, and are converged to about 5%, except beside narrow peaks and in dips. Those at the Fermi level are averaged over about 0.1 eV, so beside a steep edge they take in its tail.", "The rest of the states lies in shells that aren't named, such as most elements' outer s, or in no orbital, as between the atoms. Most metals' empty p shells aren't projected on, so their neighbours' counts and shares take in part of that weight.", "The empty d shells of Ba and Sr are projected on for the shares, and not for the counts.", "The d shells of Ba and Sr are wide enough to take in part of the neighbours' states, so their weight at the Fermi level can be too high.", "These states are calculated without spin–orbit coupling, which would split Ba 5p."], "caution": "The crystal's structure or ground state is in some doubt; see the notes after the results.", "values": {"filled_shells": {"Ba 5p": {"electrons_per_atom": 6.0, "centre_eV": -13.94, "lower_mark_eV": -14.1, "upper_mark_eV": -13.8}, "Ga 4s": {"electrons_per_atom": 1.4, "centre_eV": -5.8, "lower_mark_eV": -7.6, "upper_mark_eV": -3.0}, "Ga 4p": {"electrons_per_atom": 2.8, "centre_eV": -1.48, "lower_mark_eV": -5.5, "upper_mark_eV": -0.2}}, "states_at_the_fermi_level_per_eV_per_atom": 0.94, "mean_states_per_eV_per_atom_in_ranges_from_the_fermi_level": {"−1.5 to 0 eV": 0.75, "−0.3 to 0 eV": 1.01, "0 to 0.3 eV": 0.83, "0 to 1.5 eV": 0.68}, "shares_at_the_fermi_level_percent": {"Ga 4p": 50, "Ba 5d": 23, "Sr 4d": 17, "Ga 4s": 1, "the rest": 9}, "states_at_the_fermi_level_per_eV_per_atom_of_its_element": {"Ba 5d": 0.86, "Sr 4d": 0.64, "Ga 4s": 0.023, "Ga 4p": 0.95}}, "structure": {"cell": {"a": 4.45, "b": 4.924, "c": 12.299}, "sites": [["Ba", "2a", 0, 0, 0], ["Sr", "2b", 0.5, 0, 0.2811], ["Ga", "2a", 0, 0, 0.7036], ["Ga", "2b", 0.5, 0, 0.5945]], "relaxed_in": "r²SCAN", "starting_structure": "a calculated one from the Alexandria database"}, "ground_state": {"method": "r²SCAN", "program": "our DFT code", "energy_above_hull_meV_per_atom": 45, "magnetic_order": "ferromagnetic", "kind_of_order_is_decided_in_this_method": false}, "notes_on_the_results": {"notes": ["Within 1.5 eV of the Fermi level the density of states, per eV and atom and averaged over about 0.1 eV, is highest (1.01) at −0.10 eV. It stays above half of that from −1.33 to +0.53 eV. Within 1.5 eV of the Fermi level it is lowest (0.43) at the lower end of that range.", "The remaining notes are on the crystal's structure and ground state.", "The magnetic order is undecided, since no order with opposed spins was tried. DFT often gives a metal weak moments that the real one lacks, so this one's may not be real."]}, "run_times": {"this_property": ["Our DFT code, r²SCAN single point with density of states, 4 runs (4 atoms, 2,940-point k-mesh for the density of states, spin-polarised): from 74 s (8×8×8 k-mesh) to 2.7 min (12×12×12 k-mesh) on 16 vCPUs (AMD EPYC), summing to 7.7 min.", "Of these, the runs added for the analysis of the shells (methods run: r²SCAN) used 63 vCPU-minutes.", "Of these, the runs added for the analysis of the Fermi level (methods run: r²SCAN) used 60 vCPU-minutes.", "A calculation may also rest on runs that weren't added for it."]}}